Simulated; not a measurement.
{"formula": "CaIF", "space_group": "P4/nmm", "property": "band gap", "method": {"name": "HSE06, without phonons or spin–orbit coupling, but for the values that name the coupling", "program": "dft"}, "notes": ["HSE06's band edges were sought on its k-mesh, at points where the ground state's bands lie at or near their edges, and where its own levels pointed to a narrower gap. So a place that symmetry doesn't fix is usually taken from those bands, and is only rough.", "The change that spin–orbit coupling makes to the gap is from HSE06 made self-consistent with it.", "Coordinates of k are in the reciprocal axes of the conventional cell."], "structure": {"origin_choice": 2, "cell": {"a": 3.989, "c": 8.998}, "sites": [["Ca", "2c", 0.25, 0.25, 0.139], ["I", "2c", 0.25, 0.25, 0.6789], ["F", "2a", 0.75, 0.25, 0]], "relaxed_in": "r²SCAN+rVV10", "starting_structure": "a calculated one, made by putting other elements into a structure from the Materials Project or the Crystallography Open Database and relaxing it with the learned potential PET-OMat"}, "values": {"band_gap_eV": 5.26, "gap_type": "indirect", "valence_top_at": "near k = (0.38, 0, 0)", "conduction_bottom_at": "Γ", "least_direct_gap_eV": 5.36, "least_direct_gap_at": "Γ", "band_gap_with_spin_orbit_eV": 5.0, "gap_type_with_spin_orbit": "direct, or nearly so", "least_direct_gap_with_spin_orbit_eV": 5.0}, "ground_state": {"method": "r²SCAN+rVV10", "program": "dft", "energy_above_hull_meV_per_atom": 0, "band_gap_eV": 4.62, "band_gap_with_spin_orbit_eV": 4.38, "magnetic_order": "none"}, "notes_on_the_results": {"on_the_method": {"known_error": "In our tests on ten ionic halides to which it gave 4 to 6 eV, HSE06 was 1.1 to 2.6 eV narrower than the measured band gap."}}, "run_times": {"this_property": ["HSE06 single point with band energies, 2 runs (6 atoms): 7 s (36 k-points, bands at 1 k-point) and 25 s (75 k-points, bands at 6 k-points) on 16 vCPUs.", "HSE06+SOC single point with band energies (6 atoms, 36 k-points, bands at 1 k-point): 33 s on 16 vCPUs (AMD EPYC).", "Together these used 17 vCPU-minutes."]}}